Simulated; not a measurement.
{"formula": "SnGe3", "space_group": "P-4m2", "property": "a calculation that gave no result", "of": {"calculation": "a search for hops corrected by DFT", "settings": {"ion": "Ge", "by": "interstitial", "directions": 1}}, "method": {"name": "a search for hops corrected by DFT, for the crystal as relaxed in r²SCAN", "program": "UPET 0.3.1, and the DFT code"}, "notes": ["The remaining notes are on the crystal's structure and ground state.", "r²SCAN puts grey tin, the reference for Sn, about 0.1 eV per atom too far below white tin, the metal (against the real difference in Mehl et al., arXiv:2010.07168). So a metal's formation energy can be about 0.1 eV too high for each Sn atom, as our fit to measured intermetallics also finds, with a wide scatter. That changes its energy above the hull only where elemental Sn is a competing phase."], "caution": "The crystal's structure or ground state is in some doubt; see the notes after the results.", "structure": {"cell": {"a": 4.17, "c": 5.929}, "sites": [["Sn", "1a", 0, 0, 0], ["Ge", "1c", 0.5, 0.5, 0.5], ["Ge", "2g", 0, 0.5, 0.2675]], "relaxed_in": "r²SCAN", "starting_structure": "an ordered model of a disordered alloy, made by putting other elements into a structure from the Materials Project or the Crystallography Open Database and relaxing it with the learned potential PET-OMat"}, "ground_state": {"method": "r²SCAN", "program": "dft", "energy_above_hull_meV_per_atom": 48, "magnetic_order": "none"}, "notes_on_the_results": {"notes": ["No barrier is given for interstitial Ge, since one candidate hop's saddle wasn't reached or wasn't sought, and the learned potential's rough energy halfway along it leaves open that this hop gives a lower path. The search ran in the learned potential PET-MAD, in a supercell of 64 atoms that repeats every 11.9 Å, with the crystal's lattice held. The interstitial is neutral, since the crystal is a metal. As the potential relaxes it in this supercell, without DFT, the interstitial can rest in several forms. Form A is at (0.50, 0.50, 0.00), with 6 Ge at 2.74 to 2.98 Å and 4 Sn at 3.01 Å. Form B, which is 0.14 eV higher, is a pair of Ge atoms 2.48 Å apart that share one Ge2 site. Form C, which is 0.32 eV higher, is at (0.00, 0.00, 0.50), with 6 Ge at 2.59 to 3.03 Å, 2 more Ge at 3.04 Å and 2 Sn at 3.07 Å. Form D, which is 0.36 eV higher, is a pair of Ge atoms 2.51 Å apart that share one Ge1 site. In r²SCAN, form B is the lowest, and form A is 0.33 eV higher. Energies are counted from the interstitial's lowest form, and the potential's values, in the same supercell, are in brackets. Those values, all of the potential's other figures below and the lengths of the hops come from structures that the potential relaxed and DFT didn't. The potential's figures are counted from its own lowest form, which it puts 0.14 eV below the one that is lowest in r²SCAN. The interstitial's hop calculated in r²SCAN is one from form B to form A, in which 2 atoms move together, by 1.33 and 1.14 Å, with its saddle at 0.54 eV (0.22). For the form that is 0.33 eV higher, DFT's energy is that of a structure which the potential relaxed and DFT didn't. The potential's own energies, on structures that it relaxed and DFT didn't, give 0.22 eV in this supercell. Taken as they stand, DFT's give a path in the ab plane at 0.54 eV. That figure fails a check, so it may be far off, and doesn't count as a value. In the supercell the potential has 0.22 eV for the saddle that limits its own easiest path, and on the same structures, with no atom moved, a second potential, PET-OMat, has 0.30 eV.", "The remaining notes are on the crystal's structure and ground state.", "The ground state's bands, in r²SCAN, touch or overlap only slightly, and that functional can close a real gap."]}, "run_times": {"this_calculation": ["The learned potential PET-MAD, relaxations and nudged elastic bands for an interstitial's hops, then single points of the smaller cell in PET-OMat (65 atoms, at least 10 paths, minima and saddles relaxed again with 257 atoms): 26 min on 16 vCPUs (Intel Xeon).", "The learned potential PET-MAD, finite-difference Hessian to precondition DFT's steps, 3 runs (65 atoms): 43 to 44 s each on 4 vCPUs (AMD EPYC), summing to 2.2 min.", "r²SCAN single point, 5 runs (65 atoms, 45 k-points): 74 s to 2.5 min each on 16 vCPUs (AMD EPYC), summing to 9.9 min.", "Together these used 9.7 vCPU-hours."]}}